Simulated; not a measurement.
{"material": "amorphous Si₈₅N₁₅ at 2.255 g/cm³", "nominal_atomic_percent": {"N": 15.0, "Si": 85.0}, "how_its_cells_were_made": "Learned potentials (NEPs) cooled 6 melts of about 100 atoms (starting temperature 2600 to 3200 K) at 4.5 to 85 K/ps, at the stated density. Of several coolings of each, the amorphous one of lowest energy was annealed by the learned potential PET-MAD. The amorphous ones were 6 from NEP89. VASP, in r²SCAN+rVV10 without spin, then relaxed each glass's atoms at 0 K. Springs hindered gas molecules from forming while it was hot. The density is an input. So fast a quench leaves far more dangling bonds than a real film has, and the composition may really crystallise or unmix.", "cells": 6, "density": {"method": "It's an input.", "g_per_cm3": 2.25}, "pressure": {"method": "The static pressure at that density, in r²SCAN+rVV10 by our DFT code.", "known_error": "It was within 1.5 GPa of VASP's in 19 films. It depends on the quench, and isn't a prediction of a deposited film's stress.", "gpa": -4.1}, "thermal_conductivity": {"method": "Calculated by the harmonic theory of Allen and Feldman, in r²SCAN+rVV10 without spin, by our plane-wave PAW DFT code. That relaxed each cell's atoms again at its volume, to 0.003 eV/Å, and found its force constants by perturbation theory, at 500 eV and the k-point (¼, ¼, ¼). They were interpolated to 4×4×4 wavevectors. The long-ranged forces of the Born charges are left out in every cell, where the filled and empty levels at that k-point, which may be a defect's, lie within 0.5 eV, and the levels there are smeared by 0.05 eV. A mode's diffusivity sums its couplings to the others by the heat flux, and we gave that sum's delta function a Gaussian's standard deviation of 1.1 to 1.2 meV, which is four spacings of the lower half of the modes. The modes have Bose–Einstein statistics, and the structure is frozen at every temperature. Anharmonicity, the long free paths of sound waves, any electrons' heat and a film's interfaces are left out.", "known_error": "It failed its check, and can read far too low. For 17 films of silicon nitride, silicon and carbon at room temperature, it gave a median 0.7 of the measured value, and 0.4 to 1.0 for eight in ten. It told them apart no better than one constant does. Hydrogenated silicon came out at a third of the measured value, and a bulk diamond-like carbon at under a tenth. Three carbon films read 0.8 to 1.5 at room temperature, and 0.4 to 0.9 at 100 K.", "numerical_tests": "In tests on ten networks' cells, more k-points moved the value at 300 K by 1% or less, and the Born charges' forces by up to 3%. Twice the atoms raised silicon's by 11%. VASP's force constants, with our own sum, agreed within about 1% in one cell.", "cautions": ["Some of these results are doubtful; see the notes after them."], "at_300_k_w_per_m_k": 0.744, "its_standard_error_over_the_cells": 0.009, "by_cell_at_300_k_w_per_m_k": {"1": 0.713, "2": 0.739, "3": 0.78, "4": 0.737, "5": 0.755, "6": 0.739}, "thermal_diffusivity_at_300_k_mm2_per_s": 0.448, "by_temperature_w_per_m_k": {"100 K": 0.437, "150 K": 0.583, "200 K": 0.665, "250 K": 0.714, "300 K": 0.744, "400 K": 0.777, "500 K": 0.794, "600 K": 0.803}, "notes_on_the_results": {"cautions": ["In cells 2, 3, 4 and 6, halving or doubling the Gaussian changes the value at 300 K by 10 to 16%.", "In every cell, halving or doubling the Gaussian changes the value at 100 K by 15 to 25%."]}}, "minimum_thermal_conductivity": {"method": "Cahill and Pohl's formula, for comparison, with the speeds of sound from Voigt's averages of VASP's r²SCAN+rVV10 elastic constants. For those a learned potential proposed how the ions follow a strain.", "known_error": "For 17 films, the value at 300 K was a median 0.75 of the measured one, and 0.55 to 1.5 for eight in ten. It told them apart no better than one constant does.", "longitudinal_and_transverse_speeds_km_per_s": [7.7, 4.66], "at_300_k_w_per_m_k": 1.1, "at_high_temperature_w_per_m_k": 1.3}, "thermodynamics": {"method": "Our harmonic sums over the same r²SCAN+rVV10 modes of our DFT code, at constant volume.", "known_error": "They weren't checked against measurements. They leave out anharmonicity, expansion, the glass transition and the configurational entropy.", "heat_capacity_j_per_g_k": {"100 K": 0.28, "150 K": 0.454, "200 K": 0.582, "250 K": 0.672, "300 K": 0.736, "400 K": 0.817, "500 K": 0.862, "600 K": 0.889}, "vibrational_entropy_at_300_k_j_per_k_and_mole_of_atoms": 18.6, "zero_point_energy_mev_per_atom": 67.4}, "vibrations": {"method": "Our sums over the same harmonic r²SCAN+rVV10 modes and Allen–Feldman diffusivities of our DFT code, with the cells pooled. A participation ratio is 1 where all atoms share a mode's energy equally.", "known_error": "They weren't checked against measurements. In four cells of various glasses, VASP's wavenumbers agreed within about 5 cm⁻¹ (root mean square). So small a cell describes the lowest band poorly, and overstates a localised mode's participation ratio.", "columns": ["per cent of the modes", "their mean diffusivity in mm²/s", "per cent of the conductivity at 300 K", "their mean participation ratio at Γ"], "by_wavenumber_per_cm": {"0 to 100": [3.3, 1.984, 18.6, 0.39], "100 to 200": [22.8, 0.618, 39.3, 0.51], "200 to 300": [15.5, 0.552, 22.2, 0.5], "300 to 400": [19.8, 0.309, 14.2, 0.45], "400 to 500": [21.7, 0.117, 5.2, 0.3], "500 to 600": [6.4, 0.034, 0.4, 0.13], "600 to 700": [1.5, 0.003, 0.0, 0.05], "700 to 800": [3.7, 0.013, 0.1, 0.05], "800 to 900": [3.7, 0.016, 0.1, 0.05], "900 to 1000": [1.3, 0.008, 0.0, 0.04], "1000 to 1100": [0.3, 0.0, 0.0, 0.02]}}, "run_times": ["r²SCAN+rVV10 relaxation, perturbation theory and Allen–Feldman sums in our DFT code, 6 runs (97 to 104 atoms): 645 to 1,692 s each on 16 vCPUs (AMD EPYC)."]}